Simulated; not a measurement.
{"formula": "YSc2RhPd2Sn3", "space_group": "Amm2", "property": "relaxed structure and formation energy", "method": {"name": "r²SCAN", "program": "dft", "known_error": "On alloys and other crystals with few anions or none in our tests, it missed measured formation enthalpies by 0.05 eV per atom and volumes by 1.5% on average. Its competing phases and elements may have used any of our builds. Put on one zero, their energies agreed within 0.13 meV per atom in nine of ten, but about one magnetic run in fifty ended in another state."}, "notes": ["A learned potential took the relaxation's first steps, and DFT finished it. No distortion of lower symmetry was looked for, except any that an order of spins or orbitals brings, so the crystal may be unstable against one.", "The values with spin–orbit coupling rest on a further run, with no atom moved. All the others leave it out.", "The hull is built from a list of measured and predicted phases of these elements, in the same method. Most of those were relaxed by a learned potential and then loosely by DFT, which in a few left the potential's cell as it was.", "In our tests the cohesive energies of 22 transition metals missed by 0.4 eV per atom on average, and a compound carries its elements' errors in proportion.", "The states at the Fermi level are averaged over about 0.1 eV.", "A label such as Sn1 counts that element's sites, in the structure's order.", "Our list of phases has no other structure of this formula, so none was compared.", "r²SCAN puts grey tin, the reference for Sn, about 0.1 eV per atom too far below white tin, the metal (against the real difference in Mehl et al., arXiv:2010.07168). So a metal's formation energy can be about 0.1 eV too high for each Sn atom, as our fit to measured intermetallics also finds, with a wide scatter. That changes its energy above the hull only where elemental Sn is a competing phase."], "values": {"formation_energy_eV_per_atom": -0.929, "energy_above_hull_meV_per_atom": 14, "cohesive_energy_eV_per_atom": 4.88, "band_gap_eV": 0.0, "states_at_fermi_level_per_eV_per_atom": 0.35, "unenhanced_sommerfeld_coefficient_mJ_per_K2_per_mol_of_atoms": 0.82, "density_g_per_cm3": 7.88, "volume_Å3_per_atom": 19.91, "magnetic_order": "none", "formation_energy_with_spin_orbit_eV_per_atom": -0.927, "band_gap_with_spin_orbit_eV": 0.0, "states_at_fermi_level_with_spin_orbit_per_eV_per_atom": 0.34, "dimensions_of_bonding": 3, "is_polar": true, "nearest_neighbours_Å": {"Rh–Sn": 2.68, "Pd–Sn": 2.72, "Sc–Pd": 2.93, "Y–Pd": 2.98}, "neighbours": {"Y": "4 Pd at 2.98 Å, 1 Rh at 3.02 Å, 6 Sn (2 at 3.14 and 4 at 3.24 Å) and 2 Y at 3.61 Å", "Sc": "4 Pd at 2.93 Å, 1 Rh at 2.96 Å, 6 Sn (2 at 3.13, 2 at 3.16 and 2 at 3.19 Å) and 2 Sc at 3.61 Å", "Rh": "6 Sn (2 at 2.68 and 4 at 2.74 Å), 2 Sc at 2.96 Å and 1 Y at 3.02 Å", "Pd": "3 Sn (1 at 2.72 and 2 at 2.84 Å), 4 Sc at 2.93 Å and 2 Y at 2.98 Å", "Sn1": "2 Rh at 2.68 Å, 2 Pd at 2.84 Å, 2 Y at 3.14 Å and 4 Sc at 3.19 Å", "Sn2": "2 Pd at 2.72 and 2.84 Å, 2 Rh at 2.74 Å, 4 Sc (2 at 3.13 and 2 at 3.16 Å) and 2 Y at 3.24 Å"}, "shortest_distances_of_other_pairs_Å": {"Sn–Sn": 3.49, "Rh–Rh": 3.61, "Pd–Pd": 3.61}, "lowest_mixture_of_other_formulas": [{"formula": "Sc3RhPd2Sn3", "space_group": "P-62m", "share_of_atoms": 0.667, "formation_energy_eV_per_atom": -0.917, "structure_is_from": "OQMD"}, {"formula": "Y3RhPd2Sn3", "space_group": "P-62m", "share_of_atoms": 0.333, "formation_energy_eV_per_atom": -0.996, "structure_is_from": "OQMD"}], "energy_above_that_mixture_meV_per_atom": 14}, "structure": {"cell": {"a": 3.613, "b": 13.129, "c": 7.556}, "sites": [["Y", "2a", 0, 0, 0], ["Sc", "4d", 0, 0.1962, 0.4074], ["Rh", "2a", 0, 0, 0.6005], ["Pd", "4e", 0.5, 0.1699, 0.1057], ["Sn", "2b", 0.5, 0, 0.3393], ["Sn", "4e", 0.5, 0.1365, 0.735]], "relaxed_in": "r²SCAN", "before_relaxation": {"source": "a calculated one from the Open Quantum Materials Database", "space_group": "Amm2", "cell": {"a": 3.646, "b": 13.152, "c": 7.583}, "sites": [["Y", "2a", 0, 0, 0], ["Sc", "4d", 0, 0.1971, 0.4062], ["Rh", "2a", 0, 0, 0.5993], ["Pd", "4e", 0.5, 0.1702, 0.1046], ["Sn", "2b", 0.5, 0, 0.3384], ["Sn", "4e", 0.5, 0.1355, 0.7338]]}}, "notes_on_the_results": {"notes": ["The formation energy is relative to hcp Y (ferromagnetic in r²SCAN, unlike the real metal; the moments lower that metal by about 40 meV per Y atom), hcp Sc (ferromagnetic in r²SCAN, unlike the real metal; the moments lower that metal by about 40 meV per Sc atom), fcc Rh, fcc Pd (ferromagnetic in r²SCAN, unlike the real metal; the moments lower that metal by about 10 meV per Pd atom) and grey Sn.", "No lower state came from starting with parallel or opposed spins."]}, "run_times": {"relaxation_and_ground_state": ["The learned potential PET-MAD, first guess at the structure, which DFT may not use (9 atoms): 10 s on 4 vCPUs (Intel Xeon).", "r²SCAN single point, 6 runs (9 atoms): from 13 s (192 k-points, light settings) to 48 s (540 k-points) on 4 vCPUs (AMD EPYC), summing to 2.4 min.", "r²SCAN single point, 5 runs (spin-polarised, light settings): from 15 s (9 atoms, 192 k-points) to 21 s (18 atoms, 96 k-points) on 16 vCPUs (AMD EPYC), summing to 92 s.", "r²SCAN relaxation (9 atoms, 210 k-points, 7 steps): 17 s on 16 vCPUs (AMD EPYC).", "r²SCAN single point with band energies (9 atoms, 256 k-points, bands at 222 k-points): 14 s on 16 vCPUs (AMD EPYC).", "r²SCAN single point with density of states (9 atoms, 128 k-points, 1,024-point k-mesh for the density of states): 13 s on 16 vCPUs (AMD EPYC).", "r²SCAN+SOC single point with density of states (9 atoms, 128 k-points, 1,024-point k-mesh for the density of states): 45 s on 16 vCPUs (AMD EPYC).", "Together these used 59 vCPU-minutes."]}}